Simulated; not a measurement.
{"formula": "CoAu3(NH3)6(CN)6·2H2O", "space_group": "P-1", "property": "relaxed structure and formation energy", "method": {"name": "r²SCAN+rVV10", "program": "dft", "known_error": "On molecular and organic crystals with hydrogen in our tests, none with a Hubbard U, it put 14 formation energies 0.1 eV per atom below their measured enthalpies, and made volumes 5% too small, on average. Its competing phases and elements may have used any of our builds. Put on one zero, their energies agreed within 0.13 meV per atom in nine of ten, but about one magnetic run in fifty ended in another state."}, "notes": ["The values with spin–orbit coupling rest on a further run, with no atom moved. All the others leave it out.", "The hull is built from a list of measured and predicted phases of these elements, in the same method. Most of those were relaxed by a learned potential and then loosely by DFT, which in a few left the potential's cell as it was.", "In our tests the cohesive energies of 22 transition metals missed by 0.4 eV per atom on average, and a compound carries its elements' errors in proportion.", "The formation energy leaves out zero-point energy, which matters with so much hydrogen, and in our tests those of compounds rich in N–H bonds lay 0.06 to 0.19 eV per atom below their measured enthalpies.", "The cohesive energy is relative to free atoms, and not to free molecules.", "A label such as Au1 counts that element's sites, in the structure's order.", "Our list of phases has no other structure of this formula, so none was compared.", "In a crystal of molecules, the gap in r²SCAN+rVV10 was typically 35 to 45% narrower than by G₀W₀ in our tests.", "With spin–orbit coupling a gap in r²SCAN+rVV10 is usually too narrow, so it needn't be nearer the real one than the gap without.", "r²SCAN puts the magnetic metals Cr, Fe and Co too low in energy beside many of their compounds, so this crystal's energy above the hull may be too high."], "caution": "Some of these results are doubtful; see the notes after them.", "structure": {"cell": {"a": 6.979, "b": 7.615, "c": 8.922, "alpha": 94.28, "beta": 89.12, "gamma": 104.19}, "sites": [["Co", "1a", 0, 0, 0], ["Au", "1g", 0, 0.5, 0.5], ["Au", "2i", 0.4342, 0.696, 0.4749], ["C", "2i", 0.0651, 0.2811, 0.5692], ["C", "2i", 0.3936, 0.5856, 0.2665], ["C", "2i", 0.4682, 0.8147, 0.6804], ["O", "2i", 0.1507, 0.515, 0.8767], ["N", "2i", 0.0236, 0.1568, 0.1874], ["N", "2i", 0.1044, 0.1561, 0.6163], ["N", "2i", 0.1407, 0.8429, 0.0924], ["N", "2i", 0.2515, 0.1442, 0.9281], ["N", "2i", 0.3594, 0.5203, 0.1448], ["N", "2i", 0.4806, 0.8796, 0.8034], ["H", "2i", 0.0402, 0.9168, 0.7254], ["H", "2i", 0.0501, 0.7191, 0.113], ["H", "2i", 0.0396, 0.7363, 0.8205], ["H", "2i", 0.1674, 0.2123, 0.2169], ["H", "2i", 0.2509, 0.8182, 0.0241], ["H", "2i", 0.2312, 0.1876, 0.8252], ["H", "2i", 0.2308, 0.5204, -0.0328], ["H", "2i", 0.2066, 0.8993, 0.1913], ["H", "2i", 0.3148, 0.2556, -0.0029], ["H", "2i", 0.2441, 0.5211, 0.7952], ["H", "2i", 0.3535, 0.0687, 0.9116]], "relaxed_in": "r²SCAN+rVV10", "before_relaxation": {"source": "a calculated one from the Materials Cloud three-dimensional crystals database, as copied in the data set Massive Atomic Diversity", "space_group": "P-1", "cell": {"a": 7.101, "b": 7.839, "c": 9.351, "alpha": 97.01, "beta": 90.81, "gamma": 104.57}, "sites": [["Co", "1a", 0, 0, 0], ["Au", "1g", 0, 0.5, 0.5], ["Au", "2i", 0.4226, 0.6764, 0.484], ["C", "2i", 0.0455, 0.2989, 0.5895], ["C", "2i", 0.3966, 0.5519, 0.2873], ["C", "2i", 0.452, 0.8192, 0.6744], ["O", "2i", 0.2171, 0.5543, 0.9166], ["N", "2i", 0.0171, 0.1423, 0.1881], ["N", "2i", 0.0665, 0.1804, 0.6475], ["N", "2i", 0.1531, 0.8609, 0.0835], ["N", "2i", 0.2395, 0.1487, 0.9379], ["N", "2i", 0.3721, 0.4764, 0.1695], ["N", "2i", 0.4637, 0.9035, 0.7882], ["H", "2i", 0.0001, 0.9403, 0.7317], ["H", "2i", 0.0877, 0.8108, 0.173], ["H", "2i", 0.0917, 0.792, 0.8019], ["H", "2i", 0.1468, 0.2384, 0.209], ["H", "2i", 0.1738, 0.753, 0.0136], ["H", "2i", 0.2111, 0.2069, 0.8492], ["H", "2i", 0.2701, 0.5213, 0.0053], ["H", "2i", 0.2898, 0.9388, 0.1204], ["H", "2i", 0.3106, 0.2495, 0.0164], ["H", "2i", 0.3292, 0.5756, 0.8554], ["H", "2i", 0.335, 0.0729, 0.9038]]}}, "values": {"formation_energy_eV_per_atom": -0.25, "energy_above_hull_meV_per_atom": 107, "cohesive_energy_eV_per_atom": 4.11, "band_gap_eV": 2.69, "gap_is_direct": false, "least_direct_gap_eV": 2.7, "density_g_per_cm3": 3.42, "volume_Å3_per_atom": 9.97, "magnetic_order": "none", "formation_energy_with_spin_orbit_eV_per_atom": -0.249, "band_gap_with_spin_orbit_eV": 2.59, "least_direct_gap_with_spin_orbit_eV": 2.6, "dimensions_of_bonding": 0, "is_polar": false, "nearest_neighbours_Å": {"O–H": 0.97, "N–H": 1.02, "C–N": 1.16, "Co–N": 1.95, "Au–C": 1.97}, "neighbours": {"Co": "6 N (2 at 1.95 and 4 at 1.96 Å) [CoN₆ octahedron]", "Au1 and Au2": "2 C at 1.97 to 1.98 Å (177 to 180° apart)", "C1, C2 and C3": "1 N at 1.16 Å and 1 Au at 1.97 to 1.98 Å (N–C–Au 176 to 177°)", "O": "2 H at 0.97 and 0.98 Å (104° apart)", "N1, N3 and N4": "3 H at 1.02 to 1.03 Å and 1 Co at 1.95 to 1.96 Å", "N2, N5 and N6": "1 C at 1.16 Å", "H1, H6 and H11": "1 N at 1.02 Å, facing 1 N at 2.05 to 2.08 Å (N–H···N 150 to 156°)", "H2": "1 N at 1.03 Å, facing 1 O at 1.99 Å (N–H···O 170°)", "H3": "1 N at 1.02 Å, facing 1 O at 2.11 Å (N–H···O 170°)", "H4": "1 N at 1.02 Å, facing 1 N at 2.52 Å (N–H···N 124°)", "H5": "1 N at 1.02 Å, facing 1 O at 2.52 Å (N–H···O 112°)", "H7": "1 O at 0.98 Å, facing 1 N at 1.83 Å (O–H···N 175°)", "H8 and H9": "1 N at 1.02 Å, facing 1 N at 2.28 to 2.41 Å (N–H···N 121 to 162°)", "H10": "1 O at 0.97 Å, facing 1 N at 2.92 Å (O–H···N 119°, beyond van der Waals contact)"}, "shortest_distances_of_other_pairs_Å": {"Au–Au": 3.05}, "lowest_mixture_of_other_formulas": [{"formula": "C3H6N6", "space_group": "P2_1/c", "share_of_atoms": 0.38, "formation_energy_eV_per_atom": -0.23}, {"formula": "NH3", "space_group": "P2_13", "share_of_atoms": 0.261, "formation_energy_eV_per_atom": -0.365, "structure_is_from": "the Materials Project"}, {"formula": "NH4CH2O2N", "space_group": "Ibam", "share_of_atoms": 0.239, "formation_energy_eV_per_atom": -0.731, "structure_is_from": "the Materials Project"}, {"formula": "Au", "share_of_atoms": 0.065}, {"formula": "C", "share_of_atoms": 0.033}, {"formula": "Co", "share_of_atoms": 0.022}], "energy_above_that_mixture_meV_per_atom": 107}, "notes_on_the_results": {"notes": ["DFT reaches this structure both by itself and after a learned potential has taken the relaxation's first steps. No distortion of lower symmetry was looked for, except any that an order of spins or orbitals brings, so the crystal may be unstable against one.", "The crystal's relaxation moved far from the starting structure.", "The strongest bonds, judged by their lengths, form separate CoN₆H₁₈, AuC₂N₂ and H₂O groups, and the shortest contact between those is N–H at 1.83 Å. Between atoms other than H it is O–N at 2.81 Å.", "The formation energy is relative to ferromagnetic fcc Co (lower in r²SCAN+rVV10 than its usual form), fcc Au, graphite, O₂ molecules, N₂ molecules and H₂ molecules.", "No moments survive from a start with parallel spins.", "The band gap is indirect, from the zone-boundary point k = (0.5, 0, 0) to the zone-boundary point k = (0.5, 0, −0.5). The least direct gap lies at the zone-boundary point k = (0.5, 0, −0.5). Here k is in the reciprocal axes of the conventional cell."]}, "run_times": {"relaxation_and_ground_state": ["The learned potential PET-OMat, first guess at the structure, which DFT may not use (46 atoms): 28 s on 4 vCPUs (AMD EPYC).", "r²SCAN+rVV10 single point, 3 runs (46 atoms): from 16 s (18 k-points) to 60 s (18 k-points, spin-polarised) on 4 vCPUs (Intel Xeon), summing to 2.0 min.", "r²SCAN+rVV10 single point, 2 runs (46 atoms, spin-polarised): 16 s (24 k-points) and 20 s (18 k-points) on 16 vCPUs.", "r²SCAN+rVV10 relaxation, 2 runs (46 atoms): 3 s (24 k-points, 2 steps) and 12 s (18 k-points, 18 steps) on one H100 GPU.", "r²SCAN+rVV10 relaxation, 2 runs (46 atoms): 18 s (90 k-points, 2 steps) and 25 s (12 k-points, 12 steps) on 16 vCPUs.", "r²SCAN+rVV10 relaxation (46 atoms, 18 k-points, 2 steps): 43 s on 4 vCPUs (Intel Xeon Platinum 8259CL).", "r²SCAN+rVV10 single point with band energies (46 atoms, 24 k-points, bands at 107 k-points): 14 s on 16 vCPUs (AMD EPYC).", "r²SCAN+rVV10 single point with band energies (46 atoms, 24 k-points, bands at 45 k-points): 3 s on one H100 GPU.", "r²SCAN+rVV10 single point with band energies (46 atoms, 24 k-points, bands at 30 k-points): 27 s on 4 vCPUs (AMD EPYC 9R45).", "r²SCAN+rVV10+SOC single point with band energies (46 atoms, 18 k-points, bands at 13 k-points): 30 s on 16 vCPUs (Intel Xeon).", "r²SCAN+rVV10+SOC single point with band energies (46 atoms, 18 k-points, with a search for the band edges over many further k-points): 4 s on one H100 GPU.", "Together these used 47 vCPU-minutes and 23 s of an H100."]}}